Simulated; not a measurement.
{"formula": "Sm3Au3Bi4", "space_group": "I-43d", "property": "point defect", "of": {"defect": "Sm vacancy"}, "method": {"name": "HSE06 supercell at one k-point, with the atoms held where r²SCAN+rVV10 left them after a search in PBEsol, and corrected for its size", "program": "VASP 6.6.1, with our DFT code for the band gap and the permittivities, our DFT code for the step to the valence-band top, and pydefect 0.10.1 for the correction", "known_error": "This sort of defect wasn't checked systematically, but donors' levels deeper than 0.1 eV were 0.3 eV from measured ones on average, and anion vacancies' 0.5 eV. Any check of this hybrid's levels against measurement, here or in the notes, used r²SCAN's step from the supercell's highest filled level to the valence-band top. None was repeated with the hybrid's own step, which is used here. That step is calculated in our DFT code, and is taken to be the same in VASP."}, "notes": ["Charges from +3 to −3 were calculated, in a supercell of 60 atoms whose images lie 10.1 Å apart. There, at one mean-value k-point, away from Γ, VASP relaxed 39 defect structures with PBEsol, and then, with r²SCAN+rVV10, the best at each charge that the defect held. A relaxation stops, often at its first step in the second functional, once it is predicted to gain under 4 meV more in the first or 8 meV in the second, and that gain is counted. One that runs out of steps may have up to 50 meV left. The size correction (after Kumagai and Oba) uses a static permittivity of 36.", "At a charge of −1 or above, the vacancy's holes can bond the anions around it in many ways. So further starting structures brought those anions together, or moved one towards the empty site. The most promising new structures, if any, were also relaxed in r²SCAN+rVV10, and count where it finds them clearly lower. A still lower one isn't ruled out.", "Only the nearest neighbours are listed, so longer bonds may be left out.", "The remaining notes are on the crystal's structure and ground state.", "Sm is calculated as trivalent, with its 4f electrons held in the core, so their moment and levels are left out. Its PAW file is pslibrary's, regenerated with an added f projector that was set by agreement with VASP.", "Sm's empty 4f level may really lie below the conduction band, and narrow the gap.", "Without spin–orbit coupling, the gap in r²SCAN+rVV10 of a compound of Pb, Bi or Po can be far wider than the real one, as it is in PbTe and Bi₂Te₃."], "caution": "Some of these results are doubtful; see the notes after them.", "values": {"host_band_gap_eV": 0.77, "stable_charges": [0, -1, -3], "further_charges_may_be_stable": true, "transition_levels": [{"charges": "0/-1", "above_valence_band_eV": null, "below_conduction_band_eV": null}, {"charges": "-1/-3", "above_valence_band_eV": 0.27, "below_conduction_band_eV": 0.5}]}, "structure": {"cell": {"a": 10.136}, "sites": [["Sm", "12a", 0.375, 0, 0.25], ["Au", "12b", 0.875, 0, 0.25], ["Bi", "16c", 0.0896, 0.0896, 0.0896]], "relaxed_in": "r²SCAN+rVV10", "starting_structure": "a calculated one from the Materials Project"}, "ground_state": {"method": "r²SCAN+rVV10", "program": "our DFT code", "energy_above_hull_meV_per_atom": 0, "magnetic_order_without_4f_moments": "none"}, "notes_on_the_results": {"notes": ["VASP then ran HSE06 on five of the defect's structures and on the perfect cell, with the atoms held. Those are the states that were stable in r²SCAN or might become so. The valence-band top is the perfect cell's highest level, moved by HSE06's own step from its k-point to the true top, and the gap of 0.8 eV is HSE06's by our DFT code. Spin–orbit coupling is left out, and may narrow that gap by up to about 1 eV. The 4f electrons of Sm are held in the core, so any band edge, level or trapping that they would bring is left out. The step from the perfect cell's highest filled level to the valence-band top is 0.17 eV, by two HSE06 runs in our DFT code on r²SCAN+rVV10's structures: the perfect supercell at its one k-point, and the crystal's own cell on a k-mesh. Having only one k-point shifts that level, usually downwards through the exact exchange, and counting the step from it cancels that error.", "A carrier is widely spread in the hybrid. In so small a cell its exchange with itself and the size correction then make its level too deep, so that isn't settled. In our tests such acceptors came out 0.15 to 0.35 eV deeper than measured.", "A hybrid can put a charge's structures and spins in another order than r²SCAN+rVV10 does, and tends to favour bonds between anions. So any other one that r²SCAN+rVV10 had relaxed was to be repeated too, if by r²SCAN+rVV10's differences of energy it would come within 0.2 eV of being stable in HSE06, within 0.5 eV at a charge that HSE06 hadn't yet run, or within 0.8 eV where it has more such bonds than r²SCAN+rVV10's choice. That added one run, at a charge of +1, but that changes none of the stable states. One further state at a charge of +1 was left out, since r²SCAN+rVV10 holds its carriers only loosely. It may be stable all the same.", "As the Fermi level rises through the gap, the defect's charge goes from 0 to −1, then −3. (0/−1) isn't settled, and came out 0.17 eV above the valence-band top and 0.60 eV below the conduction-band bottom. (−1/−3) lies 0.27 eV above the valence-band top and 0.50 eV below the conduction-band bottom. It takes more than one electron at once (negative U), and there the charge −2 lies 0.18 eV higher by a hydrogen-like estimate. No positive state was found to be stable in the gap (though the crossing (+3/0) lies only 0.09 eV inside the valence band).", "Counting from the valence-band top, the study from r²SCAN+rVV10's energies, in the same gap, has (0/−1) at 0.15 eV; (−1/−3) at 0.31 eV.", "At a charge of −3, its 4 nearest Au (at first 3.10 Å away) move about 0.05 Å outwards, and its 8 nearest Bi (at first 3.44 to 3.58 Å away) move about 0.05 Å inwards. At a charge of −1, one Bi atom nearby moves 1.0 Å towards the site, and then has 3 Au at 2.76 to 2.84 Å and 2 Sm at 3.26 to 3.32 Å. At a charge of 0, with one unpaired electron and 38% of the atoms' spin on four Bi and one Sm, one Bi atom nearby moves 1.0 Å towards the site, and then has 3 Au at 2.79 to 2.84 Å and 2 Sm at 3.27 to 3.31 Å.", "At a charge of 0 a carrier has a wide orbital, which in so small a cell gains up to 0.08 eV too much by exchange with itself, so it may be bound that much less.", "The remaining notes are on the crystal's structure and ground state.", "A further run in VASP shows that spin–orbit coupling may open, close or invert a gap in the ground state."]}, "run_times": {"this_property": ["Our DFT code, r²SCAN single point, 2 runs (20 atoms): 16 s (3×3×3 k-mesh) and 39 s (5×5×5 k-mesh) on 4 vCPUs (Intel Xeon).", "Our DFT code, r²SCAN single point with band energies, 2 runs (20 atoms, 4×4×4 k-mesh): 16 s (bands at 20 k-points) and 30 s (bands at 19 k-points) on 16 vCPUs (Intel Xeon).", "Our DFT code, r²SCAN single point with band energies (20 atoms, 32 k-points, bands at 4 k-points): 34 s on 4 vCPUs (Intel Xeon).", "Our DFT code, HSE06 single point with band energies (20 atoms, 3×3×3 k-mesh, bands at 1 k-point): 1.7 min on 16 vCPUs (AMD EPYC).", "Our DFT code, r²SCAN DFPT Γ-point phonons, permittivity and Born charges with their ground state (20 atoms, 5×5×5 k-mesh, 10×10×10 k-mesh for the field's response in a reduced basis): 19 min on 32 vCPUs (Intel Xeon).", "pydefect, finite-size charge corrections, 52 runs: 2 to 3 s each on 4 vCPUs, summing to 1.8 min.", "Our DFT code, HSE06 single point of the perfect supercell for the step to the valence-band top (60 atoms, 1 k-point): 29 s on 16 vCPUs (Intel Xeon).", "Our DFT code, HSE06 single point with band edges for the step to the valence-band top (20 atoms, 64 k-points): 1.8 min on 16 vCPUs (Intel Xeon).", "Its runs, timed or not, include those on the perfect crystal, and the semilocal search for the defect's structures."]}}